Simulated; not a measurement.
{"formula": "Tl2TeI6", "space_group": "P2_1/c", "property": "the band gap in the modified Becke–Johnson potential, a semilocal stand-in for a hybrid", "method": {"name": "the mBJ potential, starting from the crystal as relaxed in r²SCAN+rVV10", "program": "VASP 6.6.1", "run_in": "mBJ", "in_general": "Tran and Blaha's potential (2009) is made for gaps. It is self-consistent on the ground state's structure and magnetic order, without spin–orbit coupling. In our tests against measured gaps, it erred by 0.2 eV without bias for 29 common s–p semiconductors, where r²SCAN was 0.55 too low. mBJ averaged 0.7 too low for wide-gap insulators, 0.4 for empty d shells and 1.3 for copper(I). Open d shells can be far off. VASP gives the potential and its levels, and our own scripts find the band edges.", "caveats": ["The authors of mBJ fitted its two parameters to the measured band gaps of 23 solids, and this crystal may have been among them."]}, "values": {"band_gap_in_mBJ_in_eV": 1.74, "excess_of_the_least_direct_gap_over_the_band_gap_in_mBJ_in_eV": 0.08}, "structure": {"cell": {"a": 7.682, "b": 8.34, "c": 13.541, "beta": 123.75}, "sites": [["Tl", "4e", 0.2903, 0.096, 0.753], ["Te", "2a", 0, 0, 0], ["I", "4e", 0.1619, 0.0061, 0.2553], ["I", "4e", 0.2266, 0.6947, 0.0394], ["I", "4e", 0.3616, 0.1917, 0.0443]], "relaxed_in": "r²SCAN+rVV10", "starting_structure": "a measured one from the Crystallography Open Database"}, "notes_on_the_results": {"notes": ["Band gap in mBJ, by VASP, on the structure that r²SCAN+rVV10 gave: 1.74 eV, indirect, from a point near k = (0, 0.25, 0.17) to the zone-boundary point k = (0.5, 0, 0). The least direct gap is 1.82 eV, at the zone-boundary point k = (0.5, 0, 0). Here k is in the reciprocal axes of the conventional cell.", "The potential's strength c, which follows from the cell's mean of |∇ρ|/ρ, is 1.25. Becke and Johnson's own potential has c = 1.", "Band gap in r²SCAN+rVV10 itself, by our DFT code in the ground state: 1.67 eV, indirect, from a point near k = (0.08, 0.19, −0.26) to the zone-boundary point k = (0.5, 0, 0)."]}, "run_times": {"this_calculation": ["VASP, mBJ ground state and band-edge search (18 atoms, 18 k-points): 10 min on 16 vCPUs (AMD EPYC)."]}}